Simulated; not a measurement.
{"formula": "LaAgSn", "space_group": "P6_3mc", "property": "band gap", "method": {"name": "HSE06, without phonons or spin–orbit coupling, but for the values that name the coupling", "program": "dft", "known_error": "In our tests HSE06 closed several narrow gaps, of up to 0.3 eV, and an optical one of 0.75 eV. A zero can also be false where the real crystal has a lower symmetry."}, "caution": "The crystal's structure or ground state is in some doubt; see the notes after the results.", "values": {"band_gap_eV": 0.0, "band_gap_with_spin_orbit_eV": 0.0}, "structure": {"cell": {"a": 4.82, "c": 7.992}, "sites": [["La", "2a", 0, 0, 0], ["Ag", "2b", "1/3", "2/3", 0.209], ["Sn", "2b", "1/3", "2/3", 0.78]], "relaxed_in": "r²SCAN", "starting_structure": "a calculated one from the Open Quantum Materials Database"}, "ground_state": {"method": "r²SCAN", "program": "dft", "energy_above_hull_meV_per_atom": 0, "band_gap_eV": 0.0, "band_gap_with_spin_orbit_eV": 0.0, "magnetic_order": "none"}, "notes_on_the_results": {"notes": ["The valence and conduction bands overlap, by at least 0.64 eV.", "When HSE06 is made self-consistent with spin–orbit coupling, any gap is still under 0.05 eV.", "The remaining notes are on the crystal's structure and ground state.", "Learned potentials relaxed some other structures of this formula and put them higher, and DFT didn't calculate them, so one may still be lower."]}, "run_times": {"this_property": ["HSE06 single point with band energies (6 atoms, 144 k-points, bands at 2 k-points): 70 s on 16 vCPUs (AMD EPYC).", "HSE06+SOC single point with band energies (6 atoms, 144 k-points, bands at 1 k-point): 8.5 min on 16 vCPUs (AMD EPYC).", "Together these used 2.6 vCPU-hours."]}}